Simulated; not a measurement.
{"series": "RuCl(CO)3* + AlH3Cl* → RuHCl(CO)3* + AlH2Cl*, on the clean faces of conductors", "what_changes": "the face", "about": "These values are gathered from the members' own records, and the series may have further members that aren't given here. A pair of members is compared in the methods that have both. The methods disagree on it if two put it in opposite orders, each by more than any stated margin, and it's otherwise too close to tell if one is within that margin. Signs are counted likewise. A percentage is null where the mean size is within the margin. Agreement between methods doesn't show that they're right.", "quantities": [{"quantity": "the reaction's energy, in eV", "methods_and_checks": ["Plane-wave PAW DFT. rev-vdW-DF2 made the structures and vibrations, from starts that learned potentials proposed, and r²SCAN+rVV10, optB88-vdW and RPBE are single points on those structures. optB88-vdW is close kin to rev-vdW-DF2, so their agreement shows little, and RPBE has no dispersion, so it binds large fragments too weakly. A star marks what is adsorbed. Each fragment is alone in its cell on a clean face, where a film that grows is crowded and rough. Energies are electronic, with no zero-point energy unless they say so. Against 9 binding energies of H, O and small molecules on Ru, Rh and Ir, derived from measurements, the mean absolute error was 0.33 eV (29% of the mean size) in rev-vdW-DF2, 0.49 (43%) in r²SCAN+rVV10, 0.33 (29%) in optB88-vdW and 0.29 (25%) in RPBE. In rev-vdW-DF2, all of them were too strong. RPBE's error is mostly that of NH₃ and two alkanes, which it binds too weakly or not at all. In rev-vdW-DF2, 7 differences between them of over 0.2 eV (0.61 on average) were 25% off, and 100% had the right sign. So rev-vdW-DF2 missed our pass mark (0.2 eV and 25%, with differences under 50% off and 85% right in sign). Trends between faces are barely tested. No measured case had a halogen, a precursor or a large ligand, or was on Mo or a compound. In all 26 whole reactions that were checked against tabulated enthalpies (of metal halides, carbonyls and RuO₄), all four methods put the way from the gaseous precursor to the film too far uphill, by a mean 1.6 to 1.9 eV a molecule (47% to 57% of the mean size). Their spread doesn't show this error, and how it's shared among the steps is unknown."], "members": [{"member": "Ru(0001)", "note": "RuCl(CO)3* has a ligand that touches its Ru only by another atom than the usual C, which is 2.65 Å away. RuHCl(CO)3* has a ligand that touches its Ru only by another atom than the usual C, which is 2.70 Å away.", "rev-vdW-DF2": 0.57, "r²SCAN+rVV10": 0.62, "optB88-vdW": 0.59, "RPBE": 0.53}, {"member": "RuAl(100)", "rev-vdW-DF2": 0.64, "r²SCAN+rVV10": 0.69, "optB88-vdW": 0.55, "RPBE": 0.27}, {"member": "RuAl(110)", "rev-vdW-DF2": -0.54, "r²SCAN+rVV10": -0.51, "optB88-vdW": -0.53, "RPBE": -0.52}], "agreement": {"margin": 0.05, "all methods but RPBE": {"on_each_member's_sign": {"agree": 3, "disagree": 0}, "on_each_pair's_order": {"agree": 2, "disagree": 0, "too_close_to_tell": 1}}, "all methods": {"on_each_member's_sign": {"agree": 3, "disagree": 0}, "on_each_pair's_order": {"agree": 2, "disagree": 1}}, "r²SCAN+rVV10 against rev-vdW-DF2": {"on_each_member's_sign": {"agree": 3, "disagree": 0}, "on_each_pair's_order": {"agree": 3, "disagree": 0}, "mean_difference": 0.0433, "mean_absolute_difference_as_percent_of_the_mean_size": 7.4, "mean_absolute_difference_in_changes_between_members_as_percent_of_their_mean_size": 1.7}, "optB88-vdW against rev-vdW-DF2": {"on_each_member's_sign": {"agree": 3, "disagree": 0}, "on_each_pair's_order": {"agree": 2, "disagree": 0, "too_close_to_tell": 1}, "mean_difference": -0.02, "mean_absolute_difference_as_percent_of_the_mean_size": 6.9, "mean_absolute_difference_in_changes_between_members_as_percent_of_their_mean_size": 9.3}, "RPBE against rev-vdW-DF2": {"on_each_member's_sign": {"agree": 3, "disagree": 0}, "on_each_pair's_order": {"agree": 2, "disagree": 1}, "mean_difference": -0.13, "mean_absolute_difference_as_percent_of_the_mean_size": 24.6, "mean_absolute_difference_in_changes_between_members_as_percent_of_their_mean_size": 33.1}}}, {"quantity": "the barrier, as the rise from the reactants to the highest of them, the top and the products, in eV", "methods_and_checks": ["Plane-wave PAW DFT. rev-vdW-DF2 made the structures and vibrations, from starts that learned potentials proposed, and r²SCAN+rVV10, optB88-vdW and RPBE are single points on those structures. optB88-vdW is close kin to rev-vdW-DF2, so their agreement shows little, and RPBE has no dispersion, so it binds large fragments too weakly. A star marks what is adsorbed. Each fragment is alone in its cell on a clean face, where a film that grows is crowded and rough. Energies are electronic, with no zero-point energy unless they say so. Against 15 barriers of small molecules on Ru, Rh, Ir and NiAl, derived from measurements (three are those of functionals that match molecular beams, one of them RPBE), the mean absolute error was 0.41 eV (46% of the mean size) in rev-vdW-DF2, 0.50 (55%) in r²SCAN+rVV10, 0.35 (39%) in optB88-vdW and 0.16 (18%) in RPBE. On average rev-vdW-DF2 put the 7 from the gas 0.56 eV (77%) too low, the 5 splittings on the surface 0.29 eV (31%) too low and the 3 recombinations 0.28 eV (22%) too high. In rev-vdW-DF2, 29 differences between them of over 0.2 eV (0.87 on average) were 58% off, and 86% had the right sign. So rev-vdW-DF2 missed our pass mark (0.2 eV and 25%, with differences under 50% off and 85% right in sign). RPBE met it. Trends between faces are barely tested. No measured case had a halogen, a precursor or a large ligand, or was on Mo or a silicide. In all 26 whole reactions that were checked against tabulated enthalpies (of metal halides, carbonyls and RuO₄), all four methods put the way from the gaseous precursor to the film too far uphill, by a mean 1.6 to 1.9 eV a molecule (47% to 57% of the mean size). Their spread doesn't show this error, and how it's shared among the steps is unknown."], "members": [{"member": "Ru(0001)", "note": "On the lowest proposed path DFT couldn't converge this step's saddle, so the barrier is only an estimate, which may be too high or too low. RuCl(CO)3* has a ligand that touches its Ru only by another atom than the usual C, which is 2.65 Å away. RuHCl(CO)3* has a ligand that touches its Ru only by another atom than the usual C, which is 2.70 Å away.", "r²SCAN+rVV10": 1.29, "optB88-vdW": 1.09, "RPBE": 0.96}, {"member": "RuAl(100)", "note": "On the lowest proposed path DFT couldn't converge this step's saddle, so the barrier is only an estimate, which may be too high or too low.", "r²SCAN+rVV10": 1.25, "optB88-vdW": 1.07, "RPBE": 0.93}, {"member": "RuAl(110)", "note": "Further bonds part past its top.", "rev-vdW-DF2": 0.7, "r²SCAN+rVV10": 0.94, "optB88-vdW": 0.54, "RPBE": 0.49}]}]}